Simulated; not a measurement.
{"fragment": "SiCl", "formula": "SiCl", "face": "tetragonal MoSi₂(112)", "about": "Part of a network of reactions for the thermal atomic layer deposition of MoSi2 on itself. The slab was cut from the crystal at rev-vdW-DF2's lattice (a = 3.215, c = 7.867 Å), and is 8.3 Å thick, with its lowest 57% of atoms held and Si outermost. In rev-vdW-DF2 it had the lowest surface energy of 19 endings of 9 low-index faces that aren't polar, each in its smallest cell, at chemical potentials midway between those of the film's equilibria with its two neighbouring solids. In rev-vdW-DF2's tests of this slab with Cl, CO and an adatom, a finer k-mesh than the energies' moved an energy of adsorption by up to 0.02 eV (1.8%), a wider cell (where the site was the same) by 0.03 eV (2.3%), and more held layers by 0.09 eV (7.4%), where the percentages are of those energies' mean size. Its outer atoms shift off their symmetric places, in patterns that lie within 0.02 eV a cell of one another. The film is taken to be this form of the crystal, though it may grow in another, or be amorphous.", "method": "Plane-wave PAW DFT. rev-vdW-DF2 made the structures and vibrations, from starts that learned potentials proposed, and r²SCAN+rVV10, optB88-vdW and RPBE are single points on those structures. optB88-vdW is close kin to rev-vdW-DF2, so their agreement shows little, and RPBE has no dispersion, so it binds large fragments too weakly. A star marks what is adsorbed. Each fragment is alone in its cell on a clean face, where a film that grows is crowded and rough. Energies are electronic, with no zero-point energy unless they say so. The slab is Mo24Si60, with its lowest 48 atoms held, in a cell of 1.24 nm² by 25 Å, with a dipole correction. Its k-mesh is 2×2 shifted for structures and 3×3 for energies, which are extrapolated from a Gaussian smearing of 0.2 eV. Each energy had a search for lower electronic states. rev-vdW-DF2's also tested for a magnet, and the other methods have spin only where it found one. Free molecules and solids were relaxed in rev-vdW-DF2 too, in cells and meshes of their own, and each method has one cutoff for them and the slab. Atoms count as bonded within 1.22 times the sum of their covalent radii plus 0.1 Å, and hollows of different stacking aren't told apart. Wavenumbers are with the slab held still, so by the reduced mass the stretch of a bond to one of its atoms is too low, by up to about half where that atom is much the lighter.", "search": "The learned potential PET-MAD relaxed 40 starts, which were made by docking it at random sites. It then tried 16 changes to the lowest. Another learned potential relaxed 48 more starts. DFT relaxed 4 of the proposed structures.", "known_errors": ["Against 9 binding energies of H, O and small molecules on Ru, Rh and Ir, derived from measurements, the mean absolute error was 0.33 eV (29% of the mean size) in rev-vdW-DF2, 0.49 (43%) in r²SCAN+rVV10, 0.33 (29%) in optB88-vdW and 0.29 (25%) in RPBE. In rev-vdW-DF2, all of them were too strong. RPBE's error is mostly that of NH₃ and two alkanes, which it binds too weakly or not at all. In rev-vdW-DF2, 7 differences between them of over 0.2 eV (0.61 on average) were 25% off, and 100% had the right sign. So rev-vdW-DF2 missed our pass mark (0.2 eV and 25%, with differences under 50% off and 85% right in sign). Trends between faces are barely tested. No measured case had a halogen, a precursor or a large ligand, or was on Mo or a compound.", "A random 75 early fragments were searched again, about three times as hard and from another seed. In rev-vdW-DF2 that found a state over 0.1 eV lower (3% of a mean formation energy) in 6 of them, by at most 0.8 eV. The larger ones among them had had about 50 to 65 starts on PET-MAD, where later ones have 112."], "first_starts_that_became_something_else_on_PET-MAD": {"Cl* + Si*": 4}, "formation_energy_eV": {"reaction": "SiH4(g) + HCl(g) → SiCl* + 2.5 H2(g)", "rev-vdW-DF2": -1.1, "r²SCAN+rVV10": -1.13, "optB88-vdW": -0.98, "RPBE": -0.62, "range": "0.51 eV, 53% of their mean size (0.15 eV without RPBE)", "signs": "agree"}, "in_rev-vdW-DF2": {"bonded": "Si to 1 Mo and 4 Si", "bonds_to_the_slab_Å": {"Si1–Si(s)": [2.38, 2.48, 2.54, 2.6], "Si1–Mo(s)": [2.64]}, "own_bonds_Å": {"Si1–Cl2": 2.09}, "bader_charge_e": -0.15, "bader_charges_e": {"Si1": 0.58, "Cl2": -0.73}, "work_function_eV": {"clean": 4.58, "with_it": 4.76}, "d_band_centre_of_the_bonded_atoms_when_clean_eV": -0.28, "largest_move_of_a_slab_atom_Å": 0.65, "wavenumbers_cm-1": "64 75 174 182 240 514", "poses_and_their_eV_above_it_on_the_structures_mesh": [["Si to 1 Mo and 4 Si", 0.0], ["Si to 1 Mo and 2 Si", 0.02], ["Si to 1 Mo and 3 Si", 0.13]], "structure_Å": "Si1 0.00 0.00 0.55; Cl2 0.58 -0.23 2.54; Si(s) 0.51 -0.44 -1.84; Mo(s) -0.29 2.00 -1.16; Si(s) 2.12 1.17 -0.42; Si(s) -1.17 -2.03 -0.44; Si(s) -2.22 0.72 0.10"}, "doubts": ["Some of these results are doubtful; see the notes after them."], "notes_on_the_results": {"doubts": ["It moves distant atoms of the slab by up to 0.44 Å, so its energy may include a change of the face itself."]}, "run_times": ["a search for a fragment's poses with the learned potential PET-MAD (86 atoms): 157 s on 16 vCPUs (AMD EPYC).", "relaxations with a learned potential, and not DFT (86 atoms): 4 s on one shared H100.", "rev-vdW-DF2 relaxation of a slab, 5 runs (84 to 86 atoms): 23 to 209 s each on 16 vCPUs (AMD EPYC).", "rev-vdW-DF2 single point on a slab, with a search for lower electronic states, 4 runs (84 to 86 atoms): 16 to 254 s each on 16 vCPUs (AMD EPYC).", "r²SCAN+rVV10 single point on a slab, with a search for lower electronic states, 2 runs (84 to 86 atoms): 92 to 147 s each on 16 vCPUs (AMD EPYC).", "optB88-vdW single point on a slab, with a search for lower electronic states, 2 runs (84 to 86 atoms): 29 to 54 s each on 16 vCPUs (AMD EPYC).", "RPBE single point on a slab, with a search for lower electronic states, 2 runs (84 to 86 atoms): 41 to 42 s each on 16 vCPUs (AMD EPYC).", "rev-vdW-DF2 force constants of an adsorbate by finite differences in the DFT code (86 atoms): 191 s on 16 vCPUs (AMD EPYC)."]}